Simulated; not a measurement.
{"formula": "LuMnO3", "space_group": "P6_3cm", "property": "relaxed structure and ground state", "method": {"name": "RPBE", "program": "dft", "in_general": "The crystal is relaxed with density functional theory in a plane-wave PAW code, using RPBE, a GGA functional, with spin. DFT starts from a learned potential's guess (PET-MAD or PET-OMat) where that lies near the starting structure, and from the starting structure too where the guess goes far. A few collinear magnetic orders are tried wherever a moment survives, and the relaxation keeps the starting symmetry unless such an order lowers it. All this is at 0 K, for perfectly ordered crystals, without zero-point energy, spin–orbit coupling, a Hubbard U or long-range dispersion forces."}, "values": {"volume_Å3_per_atom": 12.5, "density_g_per_cm3": 7.38, "formation_energy_eV_per_atom": -2.5, "band_gap_eV": 0.6, "least_direct_gap_eV": 0.6, "magnetic_order": "ferrimagnetic", "net_spin_moment_μB_per_formula_unit": 1.33, "largest_atomic_spin_moment_μB": 3.11}, "structure": {"cell": {"a": 6.125, "c": 11.544}, "sites": [["Lu", "2a", 0, 0, 0], ["Lu", "4b", "1/3", "2/3", 0.047], ["Mn", "6c", 0.3339, 0, 0.2768], ["O", "2a", 0, 0, 0.3018], ["O", "4b", "1/3", "2/3", 0.2558], ["O", "6c", 0.3057, 0, 0.1125], ["O", "6c", 0.3608, 0, 0.4404]], "relaxed_in": "RPBE", "starting_structure": "a measured one from the Crystallography Open Database", "before_relaxation": {"space_group": "P6_3cm", "cell": {"a": 6.038, "c": 11.361}, "sites": [["Lu", "2a", 0, 0, 0], ["Lu", "4b", "1/3", "2/3", 0.0436], ["Mn", "6c", 0.3355, 0, 0.2747], ["O", "2a", 0, 0, 0.3024], ["O", "4b", "1/3", "2/3", 0.2549], ["O", "6c", 0.307, 0, 0.1097], ["O", "6c", 0.3614, 0, 0.4377]]}}, "measured": ["Measured at 293 K: a = 6.038 Å and c = 11.361 Å (Acta Crystallographica E, 2001; COD 2200582). The relaxed volume is 4.6% larger. In the measured cell, the relaxed fractional coordinates put every atom within 0.03 Å of its measured place."], "notes_on_the_results": {"notes": ["Relaxed LuMnO₃: space group P6_3cm, 30 atoms in the primitive cell, 12.50 Å³ per atom, 7.38 g/cm³", "Neighbours: Lu1 and Lu2 have 7 O at 2.26 to 2.41 Å. Mn has 5 O at 1.90 to 2.07 Å [MnO₅ trigonal bipyramid]. O1 and O2 have 3 Mn at 2.05 to 2.07 Å and 1 Lu at 2.29 to 2.41 Å. O3 and O4 have 1 Mn at 1.90 to 1.91 Å and 3 Lu at 2.26 to 2.32 Å. The shortest Lu–Mn distance is 3.29 Å, Mn–Mn 3.53 Å and Lu–Lu 3.54 Å.", "Formation energy: −2.500 eV per atom, from hcp Lu (space group P6_3/mmc), α-Mn (space group I-43m, taken as ferrimagnetic, unlike the real metal) and O₂ molecules.", "Magnetism: undecided, since the lowest states are too close to rank with confidence. One has opposed spins and no net moment, and the results here are for another, which is ferrimagnetic, with a net moment of 1.33 μB per formula unit (μ₀M = 0.249 T). Spins are opposed in 2/3 of the Mn–Mn pairs at 3.54 Å. The moments within atomic spheres, whose radii are about 0.4 of each atom's shortest bond and so grow with it, are Mn 3.11 and −3.01 μB.", "This is the lowest state found from 13 collinear starts. On the structure relaxed from parallel spins, rougher runs with fewer k-points give the states these energies in meV per Mn, by the share of Mn–Mn pairs that are opposed: this order (2/3 at 3.56 Å, 4/9 at 6.11 Å and none at 6.16 Å), −49; 2/3 at 3.56 Å, 5/9 at 6.11 Å and none at 6.16 Å, −49; 2/3 at 3.56 Å, 2/3 at 6.11 Å and 2/3 at 6.16 Å, −46; 4/9 at 3.56 Å, 2/9 at 6.11 Å and 2/3 at 6.16 Å, −28; parallel, 0. With each relaxed and with the full k-points, this state lies 53 meV per Mn below parallel spins. The list leaves out further states, from −28 up. In the list, the state at 0 is a metal.", "Band gap (RPBE): 0.60 eV, direct, at Γ. Both edges belong to the majority spin. The valence bands are as high at a point near k = (0.2, 0, 0), to within 0.01 eV. Here k is in the reciprocal axes of the conventional cell."], "on_the_method": {"caveats": ["Its ground state is ferrimagnetic by opposed spins, unequal in size or number, on sites that are all alike in the starting structure."]}}, "run_times": {"this_calculation": ["RPBE single point, 5 runs (30 atoms, spin-polarised): from 25 s (32 k-points) to 51 s (108 k-points, light settings) on 4 vCPUs (AMD EPYC), summing to 3.4 min.", "RPBE single point, 16 runs (spin-polarised): from 18 s (30 atoms, 75 k-points, light settings) to 6.5 min (60 atoms, 72 k-points) on 16 vCPUs, summing to 21 min.", "RPBE relaxation, 4 runs (spin-polarised): from 37 s to 65 s (both of those: 30 atoms, 75 k-points, 5 steps) on 16 vCPUs (AMD EPYC), summing to 3.3 min.", "RPBE single point with band energies, 2 runs (30 atoms, 144 k-points, spin-polarised): 80 s (bands at 77 k-points) and 82 s (bands at 12 k-points) on 16 vCPUs.", "Together these used 7.4 vCPU-hours."]}}